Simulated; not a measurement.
{"material": "amorphous Si₅₄B₂₃Ca₁₈Al₅ oxide", "family": "silicate glasses and oxynitrides", "design": {"base": "Si", "second": "B", "second_percent": 23, "third": "Ca", "third_percent": 18, "fourth": "Al", "fourth_percent": 5, "nitrogen": 0}, "nominal_atomic_percent": {"Al": 1.87, "B": 8.58, "Ca": 6.72, "O": 62.69, "Si": 20.15}, "method": "One cell of this glass, which learned potentials quenched from the melt and DFT then relaxed. One cell's values scatter about the glass's. Springs kept the hot anions from pairing. So fast a quench leaves more disorder than a real glass has, and the composition may really crystallise or unmix. VASP then calculated the cells in r²SCAN+rVV10 at one k-point, without spin. A cell counts as relaxed if no force is over 0.15 eV/Å. A learned potential proposes how the ions follow a strain or a field, and directions in which it slides are pinned. That can leave one cell's modulus a fifth too high. The moduli are Voigt's averages, an upper bound. Neighbours are counted within 1.32 times the cation's usual distance to its three nearest anions, and their means are over the cations. The mean bond length averages each kind of bond's median. The formation energy is from the elements' crystals and molecules, whose runs had their own cutoff and k-meshes, with no correction. The electrons' responses are plain r²SCAN's. The spectrum is of independent electrons on a finer mesh, with the empty bands raised by HSE06's shift. Tauc's line is fitted where α is 30,000 to 200,000 per cm, and no gap is given where it ends well below the cells' lowest transitions. The index is at 633 nm, from ε∞ in a finite field, with that spectrum's dispersion.", "check_against_measurements": {"summary": "Against measurements on dense films and bulk glasses of oxides and oxynitrides, this method's mean error, and its root-mean-square error in a change, were: density 1% low and 5% (45 cases); Young's modulus 18% low and 21% (29 cases); index 1% high and 3% (34 cases); dielectric constant κ 3% low and 37% (76 cases); Tauc gap 13% low and 23% (31 cases, and 1 with no value). Over amorphous materials of all sorts, they were 1% high and 2% for 50 bond lengths, and 1% high and 13% for 53 coordination numbers. No formation energy or thermal conductivity was compared.", "properties": {"density": {"bar": "met", "least_change_taken_as_resolved": "12%"}, "Young's modulus": {"bar": "missed, with an error in a change of 21% (23% among films), against a bar of 11% and 64% for predicting no change", "least_change_taken_as_resolved": "26%"}, "refractive index": {"bar": "missed, with an error in a change of 4.1% among films, against a bar of 3.5% and 19% for predicting no change", "least_change_taken_as_resolved": "7%"}, "dielectric constant κ": {"bar": "missed, with an error in a change of 37% (45% among films), against a bar of 15% and 90% for predicting no change", "least_change_taken_as_resolved": "57%"}, "Tauc gap": {"bar": "missed, with an error in a change of 23%, against a bar of 9% and 39% for predicting no change", "least_change_taken_as_resolved": "26%"}, "mean bond length": {"bar": "missed, with an error in a change of 2.7% among films, against a bar of 2% and 22% for predicting no change", "least_change_taken_as_resolved": "4%"}, "mean coordination number": {"bar": "missed, with an error in a change of 13% (15% among films), against a bar of 10% and 69% for predicting no change", "least_change_taken_as_resolved": "17%"}}}, "atoms_in_the_cell": {"Al": 1, "B": 9, "Ca": 7, "O": 62, "Si": 20}, "density_g_per_cm3": 2.379, "youngs_modulus_gpa": 62.324, "mean_coordination": 4.243, "mean_bond_length_angstrom": 1.803, "formation_energy_ev_per_atom": -2.951, "static_dielectric_constant": 5.298, "refractive_index": 1.528, "tauc_gap_ev": 7.057, "bulk_modulus_gpa": 50.781, "shear_modulus_gpa": 24.055, "electronic_dielectric_constant": 2.306, "hse06_gap_between_levels_at_gamma_ev": 6.289, "failures": [], "structure_from_the_learned_potential": {"cubic_cell_side_angstrom": 11.131, "positions_angstrom": {"Al": [[3.585, 6.854, 4.434]], "B": [[9.229, 6.539, 5.926], [7.464, 10.3, 1.844], [9.914, 0.346, 6.4], [1.282, 3.279, 7.507], [5.524, 7.114, 0.441], [9.616, 6.014, 3.658], [6.994, 1.513, 2.675], [5.742, 1.079, 8.713], [1.359, 7.281, 0.841]], "Ca": [[7.256, 7.266, 3.088], [7.047, 1.992, 6.096], [9.95, 0.404, 3.567], [4.203, 3.328, 6.583], [4.161, 0.907, 0.524], [3.05, 0.27, 8.561], [0.737, 10.782, 0.589]], "O": [[9.752, 10.152, 10.167], [0.881, 6.503, 7.162], [0.997, 6.092, 1.343], [11.003, 8.584, 8.498], [6.036, 6.798, 10.366], [6.516, 3.894, 9.484], [9.548, 3.188, 4.756], [5.569, 8.009, 8.042], [9.871, 7.107, 2.757], [9.011, 8.084, 0.549], [3.111, 8.503, 4.643], [8.507, 2.605, 10.853], [1.692, 4.025, 10.927], [9.728, 7.677, 6.472], [10.004, 10.923, 7.647], [2.972, 10.148, 0.722], [2.493, 1.629, 10.343], [3.237, 6.124, 2.844], [6.318, 4.144, 6.778], [1.762, 2.26, 4.515], [0.392, 3.66, 6.431], [0.843, 0.93, 2.468], [2.445, 10.994, 5.562], [7.451, 2.571, 3.462], [11.085, 1.972, 11.057], [10.386, 4.375, 0.591], [8.795, 0.533, 5.706], [3.25, 6.764, 8.232], [5.687, 1.563, 2.281], [7.55, 10.265, 0.455], [7.136, 1.335, 8.913], [3.364, 9.237, 7.153], [3.692, 9.023, 9.602], [4.985, 4.066, 2.64], [9.449, 5.304, 6.494], [8.744, 4.982, 2.952], [0.662, 2.936, 8.726], [8.658, 6.601, 4.692], [0.926, 8.913, 6.098], [10.099, 9.82, 2.249], [8.471, 3.507, 8.209], [3.116, 5.846, 5.779], [7.42, 6.158, 8.269], [9.58, 2.51, 2.14], [5.331, 6.434, 4.031], [5.208, 1.422, 7.502], [7.728, 8.591, 9.437], [0.486, 8.323, 0.996], [7.791, 0.469, 2.405], [5.712, 6.206, 1.462], [2.347, 4.311, 7.69], [2.525, 7.485, 0.196], [1.0, 10.776, 9.341], [2.062, 1.994, 7.036], [4.898, 8.292, 0.703], [5.031, 0.518, 9.695], [7.135, 9.338, 2.651], [1.146, 3.623, 2.339], [11.119, 0.694, 5.708], [3.288, 2.088, 2.46], [4.906, 2.355, 4.723], [10.758, 5.409, 4.316]], "Si": [[9.863, 2.852, 0.552], [2.364, 5.859, 7.203], [8.848, 3.423, 3.299], [2.454, 9.382, 5.788], [7.7, 2.741, 9.46], [7.153, 4.564, 8.06], [0.08, 7.905, 7.064], [10.763, 10.161, 8.861], [8.481, 9.279, 10.7], [1.694, 2.194, 2.891], [3.477, 8.801, 0.077], [1.266, 2.621, 10.184], [1.529, 1.206, 5.71], [3.979, 8.2, 8.248], [0.826, 4.552, 1.049], [10.413, 4.371, 5.552], [4.76, 5.655, 2.692], [6.716, 7.404, 9.023], [4.687, 2.573, 3.183], [10.131, 8.316, 1.739]]}}, "structure_relaxed_by_dft": {"cubic_cell_side_angstrom": 11.098, "positions_angstrom": {"Al": [[3.534, 6.816, 4.381]], "B": [[9.191, 6.532, 5.943], [7.406, 10.257, 1.832], [9.87, 0.348, 6.392], [1.292, 3.264, 7.5], [5.519, 7.092, 0.416], [9.582, 6.018, 3.67], [6.975, 1.491, 2.69], [5.739, 1.04, 8.692], [1.336, 7.284, 0.82]], "Ca": [[7.221, 7.244, 3.109], [6.974, 1.899, 6.062], [9.91, 0.425, 3.574], [4.203, 3.295, 6.612], [4.167, 0.901, 0.541], [3.075, 0.26, 8.56], [0.724, 10.751, 0.605]], "O": [[9.739, 10.152, 10.165], [0.877, 6.478, 7.191], [0.966, 6.096, 1.319], [11.002, 8.582, 8.513], [6.053, 6.794, 10.309], [6.517, 3.868, 9.424], [9.562, 3.167, 4.736], [5.584, 8.01, 7.986], [9.828, 7.096, 2.756], [8.973, 8.067, 0.542], [3.073, 8.472, 4.568], [8.478, 2.554, 10.816], [1.682, 4.022, 10.9], [9.696, 7.657, 6.513], [9.96, 10.896, 7.64], [2.954, 10.131, 0.696], [2.533, 1.647, 10.314], [3.207, 6.064, 2.797], [6.346, 4.08, 6.731], [1.75, 2.279, 4.512], [0.412, 3.661, 6.424], [0.826, 0.933, 2.477], [2.427, 10.961, 5.5], [7.429, 2.543, 3.491], [11.071, 1.96, 11.041], [10.332, 4.363, 0.578], [8.75, 0.517, 5.686], [3.281, 6.74, 8.194], [5.666, 1.546, 2.29], [7.509, 10.245, 0.439], [7.142, 1.317, 8.822], [3.378, 9.209, 7.082], [3.682, 9.013, 9.537], [4.999, 4.041, 2.645], [9.404, 5.279, 6.482], [8.694, 4.975, 2.979], [0.656, 2.918, 8.71], [8.625, 6.622, 4.707], [0.927, 8.878, 6.095], [10.021, 9.81, 2.257], [8.508, 3.497, 8.193], [3.077, 5.832, 5.745], [7.417, 6.139, 8.205], [9.529, 2.501, 2.134], [5.289, 6.419, 4.006], [5.151, 1.368, 7.496], [7.745, 8.582, 9.372], [0.474, 8.334, 1.006], [7.762, 0.445, 2.419], [5.698, 6.178, 1.437], [2.364, 4.293, 7.692], [2.494, 7.481, 0.155], [1.011, 10.796, 9.32], [2.073, 1.979, 7.027], [4.872, 8.26, 0.675], [5.069, 0.488, 9.708], [7.014, 9.293, 2.609], [1.114, 3.632, 2.345], [11.078, 0.709, 5.712], [3.265, 2.094, 2.451], [4.871, 2.32, 4.73], [10.729, 5.42, 4.329]], "Si": [[9.828, 2.833, 0.548], [2.363, 5.838, 7.188], [8.816, 3.414, 3.306], [2.444, 9.351, 5.73], [7.703, 2.713, 9.408], [7.182, 4.536, 8.007], [0.088, 7.885, 7.084], [10.742, 10.162, 8.853], [8.459, 9.268, 10.659], [1.673, 2.206, 2.891], [3.464, 8.783, 0.046], [1.279, 2.609, 10.161], [1.524, 1.209, 5.697], [3.991, 8.185, 8.188], [0.805, 4.554, 1.045], [10.395, 4.36, 5.551], [4.743, 5.625, 2.661], [6.731, 7.393, 8.964], [4.664, 2.559, 3.188], [10.08, 8.307, 1.743]]}}, "run_times": ["melt and quench on the learned potential PET-MAD-S 1.6 (with VASP's single points, to correct its pressure), 6 runs (97 to 102 atoms): 6,339 to 12,872 s each on 4 vCPUs (AMD EPYC).", "r²SCAN+rVV10 relaxation in VASP, 6 runs (97 to 102 atoms): 319 to 1,397 s each on 16 vCPUs (AMD EPYC, Intel Xeon).", "r²SCAN response to a field in VASP, 4 runs (97 to 99 atoms): 1,101 to 1,791 s each on 16 vCPUs (AMD EPYC).", "r²SCAN+rVV10 force constants in VASP, 4 runs (97 to 99 atoms): 455 to 1,275 s each on 16 vCPUs (AMD EPYC, Intel Xeon).", "r²SCAN+rVV10 elastic constants in VASP, 5 runs (97 to 99 atoms): 723 to 1,128 s each on 16 vCPUs (AMD EPYC, Intel Xeon).", "HSE06 levels in VASP, 4 runs (97 to 99 atoms): 110 to 160 s each on 16 vCPUs (AMD EPYC, Intel Xeon).", "r²SCAN optical spectrum in VASP, 4 runs (97 to 99 atoms): 614 to 659 s each on 16 vCPUs (AMD EPYC).", "r²SCAN+rVV10 elastic constants in VASP, with no result: 894 s on 16 vCPUs (AMD EPYC)."]}